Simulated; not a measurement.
{"formula": "Tl3NbS4", "space_group": "I-43m", "property": "band gap under pressure", "method": {"name": "r²SCAN+rVV10, from cells of slightly less and more volume with the shape and atoms relaxed, at 0 K", "program": "dft", "known_error": "In our tests of r²SCAN on nine mostly stiff crystals without moments, the gap's dE/d ln V was on average 1.0 eV from the measured one and its dE/dP 7 meV per GPa, though a soft crystal's error per GPa can be many times that."}, "notes": ["The slopes leave out spin–orbit coupling, which can change them.", "The remaining notes are on the crystal's structure and ground state.", "The gap in r²SCAN+rVV10 is typically 20 to 30% too narrow, by our tests.", "With spin–orbit coupling a gap in r²SCAN+rVV10 is usually too narrow, so it needn't be nearer the real one than the gap without."], "structure": {"cell": {"a": 7.638}, "sites": [["Tl", "6b", 0, 0.5, 0.5], ["Nb", "2a", 0, 0, 0], ["S", "8c", 0.1726, 0.1726, 0.1726]], "relaxed_in": "r²SCAN+rVV10", "starting_structure": "a calculated one from the Materials Project"}, "values": {"gap_slope_with_pressure_meV_per_GPa": -119, "gap_slope_with_log_volume_eV": 3.31, "least_direct_gap_slope_with_log_volume_eV": 3.31, "hydrostatic_bulk_modulus_GPa": 27.8}, "ground_state": {"method": "r²SCAN+rVV10", "program": "dft", "energy_above_hull_meV_per_atom": 0, "band_gap_eV": 2.6, "band_gap_with_spin_orbit_eV": 2.17, "magnetic_order": "none"}, "notes_on_the_results": {"notes": ["With 2% less and more volume (steps of 0.02 in ln V), and the shape and atoms relaxed, the pressure changes by +0.58 and −0.53 GPa, which is a bulk modulus of 27.8 GPa.", "The r²SCAN+rVV10 gap changes by −68 meV when squeezed and by +64 meV when stretched, so dE/d ln V is 3.31 eV and dE/dP is −118.9 meV per GPa.", "The gap stays direct, so the least direct gap has nearly the same slope."]}, "run_times": {"this_property": ["r²SCAN+rVV10 relaxation in a fixed cell, 3 runs (8 atoms, 6×6×6 k-mesh): from 12 s (1 step) to 22 s (3 steps) on 4 vCPUs (AMD EPYC), summing to 54 s.", "r²SCAN+rVV10 single point with band energies, 3 runs (8 atoms, 4×4×4 k-mesh, bands at 22 k-points): 10 to 11 s each on 4 vCPUs (AMD EPYC), summing to 32 s.", "Together these used 5.7 vCPU-minutes."]}}